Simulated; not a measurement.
{"formula": "Sr2MnS3", "space_group": "Pnma", "property": "lattice thermal conductivity", "of": {"temperature_K": 300}, "method": {"name": "the phonons' Boltzmann equation with three-phonon, four-phonon and isotope scattering but none by spins, and wave-like tunnelling between branches, on forces from r²SCAN", "program": "The DFT code, phono3py 4.13 and FourPhonon 1.3, with our own scripts for the force constants", "known_error": "In our test of r²SCAN near 300 K on 44 crystals that are bonded in three dimensions, it lay typically 13% above single crystals' measured values and 50% above polycrystals', and one in ten was off by a factor of 2. None of those was a metal or a magnet, or held hydrogen."}, "notes": ["The crystal is taken as perfectly ordered, and any mixing of its elements on one kind of site, as in a solid solution, would usually lower the conductivity, and greatly if their masses differ widely.", "The conductivity is a mean over directions, for the perfect lattice as it is at 0 K, whether or not that survives to this temperature.", "The force constants were fitted to the forces in 30 randomly displaced supercells, with Born charges found by perturbation theory with PBEsol+U, on the crystal as relaxed in that, with a U of 3.9 eV on Mn.", "The strongest bonds set the cubic forces' share, which says little of a loosely held atom.", "The carriers' medians are weighted by the heat that each mode carries, and that of the free path needn't be the product of the other two. These medians follow whichever modes still carry the heat, so more scattering can raise them.", "The carriers' speed along a direction is only its part that way, and the figures that name no direction are of the mean.", "Branches are counted from the lowest at each wavevector.", "The phonons' mesh has 273 wavevectors, and a listed mode's share of the heat is that of all its equivalent wavevectors together. The modes nearest Γ also stand for the longer waves that the mesh misses, so their shares, and those of the lowest frequencies, depend on the mesh.", "Tunnelling between branches is in the conductivity, and is left out of the shares of the heat and of the medians.", "An element's sites are numbered in the order in which the structure lists them.", "The heat capacity and the diffusivity too are the vibrations' alone.", "Wavevectors q are in the reciprocal axes of the conventional cell.", "The remaining notes are on the crystal's structure and ground state.", "r²SCAN can choose the wrong magnetic order, or give one to a crystal that really has none."], "caution": "The crystal's structure or ground state is in some doubt; see the notes after the results.", "values": {"conductivity_W_per_m_K": 2.1, "conductivity_by_axis_W_per_m_K": {"a": 1.9, "b": 3.0, "c": 1.4}, "isotopically_pure_conductivity_W_per_m_K": 2.1, "conductivity_in_100_nm_grains_W_per_m_K": 1.6, "conductivity_by_axis_within_one_100_nm_grain_W_per_m_K": {"a": 1.5, "b": 2.4, "c": 1.0}, "frequency_below_which_heat_is_carried_in_100_nm_grains_cm-1": {"50%": 61, "90%": 133}, "percent_of_heat_by_the_lowest_three_branches_in_100_nm_grains": 42, "lattice_thermal_diffusivity_mm2_per_s": 1.3, "isochoric_heat_capacity_MJ_per_m3_K": 1.61, "heat_carriers": {"median_free_path_nm": 21, "median_speed_km_per_s": 2.5, "median_lifetime_ps": 7.1, "percent_of_heat_capacity_that_carries_half_the_heat": 1.0}, "heat_carriers_along_the_best_direction": {"median_speed_km_per_s": 1.8, "median_lifetime_ps": 5.8, "percent_of_heat_capacity_that_carries_half_the_heat": 1.0}, "heat_carriers_along_the_worst_direction": {"median_speed_km_per_s": 2.0, "median_lifetime_ps": 11, "percent_of_heat_capacity_that_carries_half_the_heat": 0.24}, "frequency_below_which_heat_is_carried_cm-1": {"50%": 51, "90%": 123}, "percent_of_heat_by_frequency_cm-1": {"0 to 40": 33, "40 to 60": 25, "60 to 80": 16, "80 to 100": 9, "100 to 120": 6, "120 to 140": 4, "140 to 160": 2, "over 160": 4}, "percent_of_heat_by_branch": {"1": 18, "2": 17, "3": 15, "4": 5, "5": 12, "6": 4, "7 to 72": 29}, "modes_that_carry_the_most_heat": [{"branch": 3, "at": "q = (0, 1/13, 0)", "equivalent_wavevectors": 2, "frequency_cm-1": 32, "speed_km_per_s": 5.0, "lifetime_ps": 31, "percent_of_heat": 3.9}, {"branch": 5, "at": "q = (1/7, 1/13, 1/3)", "equivalent_wavevectors": 8, "frequency_cm-1": 52, "speed_km_per_s": 4.5, "lifetime_ps": 8.6, "percent_of_heat": 2.7}, {"branch": 3, "at": "q = (1/7, 1/13, 0)", "equivalent_wavevectors": 4, "frequency_cm-1": 42, "speed_km_per_s": 4.8, "lifetime_ps": 13, "percent_of_heat": 2.5}, {"branch": 3, "at": "q = (1/7, 0, 0)", "equivalent_wavevectors": 2, "frequency_cm-1": 25, "speed_km_per_s": 4.5, "lifetime_ps": 27, "percent_of_heat": 2.4}, {"branch": 5, "at": "q = (0, 1/13, 1/3)", "equivalent_wavevectors": 4, "frequency_cm-1": 44, "speed_km_per_s": 4.6, "lifetime_ps": 12, "percent_of_heat": 2.3}, {"branch": 5, "at": "q = (1/7, 0, 1/3)", "equivalent_wavevectors": 4, "frequency_cm-1": 42, "speed_km_per_s": 4.3, "lifetime_ps": 12, "percent_of_heat": 2.1}, {"branch": 3, "at": "q = (0, 0, 1/3)", "equivalent_wavevectors": 2, "frequency_cm-1": 31, "speed_km_per_s": 4.5, "lifetime_ps": 16, "percent_of_heat": 1.9}, {"branch": 2, "at": "q = (1/7, 1/13, 1/3)", "equivalent_wavevectors": 8, "frequency_cm-1": 30, "speed_km_per_s": 2.7, "lifetime_ps": 16, "percent_of_heat": 1.9}], "heat_capacity_weighted_anharmonic_linewidth_percent_of_frequency": 1.8, "cubic_forces_at_classical_thermal_displacements_percent_of_harmonic": 20, "four_phonon_percent_of_heat_carrying_phonons_scattering": 8, "tunnelling_percent_of_conductivity": 9}, "structure": {"cell": {"a": 8.506, "b": 4.123, "c": 16.503}, "sites": [["Sr", "4c", 0.0828, 0.25, 0.2156], ["Sr", "4c", 0.235, 0.25, 0.9576], ["Mn", "4c", 0.1194, 0.25, 0.6315], ["S", "4c", 0.0131, 0.25, 0.4015], ["S", "4c", 0.1789, 0.25, 0.7733], ["S", "4c", 0.3741, 0.25, 0.5726]], "relaxed_in": "r²SCAN", "starting_structure": "a calculated one from the Alexandria database"}, "ground_state": {"method": "r²SCAN", "program": "dft", "energy_above_hull_meV_per_atom": 21, "magnetic_order": "antiferromagnetic"}, "notes_on_the_results": {"notes": ["The forces are those of the antiferromagnetic state that was calculated, at 0 K. Its spins then have less symmetry than the crystal, so the fit averages the force constants over their domains, and misses the harmonic forces by 0.3%. Heat that the spins carry is left out, and so is their scattering of phonons. That scattering would lower the lattice's part, above all where the spins are disordered. In our test at 300 K, MnF₂, MnO and MnTe, and NiO and Fe₂O₃ with a U, came out at 0.7 to 1.4 times their measured conductivities, but Cr₂O₃ at 3.4 times.", "The conductivity would be 8% higher without four-phonon scattering, and 1% lower in the relaxation-time approximation.", "Our own correction for the longest sound waves, which phono3py's mesh samples poorly, gives 12% of the conductivity.", "The grains' walls are taken to scatter every phonon. The conductivity in grains includes 0.18 W/(m K) of tunnelling, which was calculated again with the walls' scattering added to the modes' widths. The values by axis within one grain include tunnelling.", "Tunnelling isn't calculated again for the mean values without four-phonon scattering and with one isotope of each element, but is held at 0.18 W/(m K).", "By the fitted force constants, the lowest optical mode at Γ is 45 cm⁻¹, moving the atoms mostly along a, with 63% of its kinetic energy on Sr (42% on Sr1 and 20% on Sr2), 24% on S (15% on S2) and 13% on Mn; and the lowest mode of the waves that double the cell, at q = (0, 0, 1/2), is 27 cm⁻¹, moving the atoms mostly along b, with 55% of its kinetic energy on Sr (28% on Sr2 and 27% on Sr1), 29% on S and 16% on Mn. Under 40 cm⁻¹ the fit can be off by tens of cm⁻¹, and can hide a weak instability. A mode can be low because its atoms are heavy, so these shares needn't show which atom is held most loosely.", "A separate calculation of its harmonic spectrum, by frozen waves, found no imaginary mode at its own wavevectors.", "The remaining notes are on the crystal's structure and ground state.", "Without a U, the gap in r²SCAN of a compound with moments on an open d shell can be several times too narrow."]}, "run_times": {"this_property": ["Drawing of randomly displaced supercells: 4 s on 4 vCPUs (AMD EPYC).", "r²SCAN single point, 32 runs (spin-polarised): from 46 s (144 atoms, 2 k-points) to 3.4 min (240 atoms, 2 k-points) on 16 vCPUs (AMD EPYC), summing to 52 min.", "r²SCAN single point, 2 runs (240 atoms, 2×2×2 k-mesh, spin-polarised): 5.0 to 5.9 min each on 32 vCPUs (Intel Xeon).", "PBEsol+U single point, 2 runs (48 atoms, spin-polarised): 21 s (8 k-points) and 42 s (48 k-points) on 16 vCPUs (AMD EPYC).", "PBEsol+U relaxation (48 atoms, 8 k-points, spin-polarised, 5 steps): 27 s on 16 vCPUs (AMD EPYC).", "PBEsol+U single point with band energies, 2 runs (48 atoms, 48 k-points, spin-polarised): 42 s (bands at 5 k-points) and 83 s (bands at 34 k-points) on 16 vCPUs (AMD EPYC).", "PBEsol+U DFPT permittivity and Born charges with their ground state (48 atoms, 18 k-points, further k-points of its own for the field's response, spin-polarised): 5.1 min on 16 vCPUs (AMD EPYC).", "phono3py and FourPhonon, phonon Boltzmann transport with three-phonon scattering and randomly sampled four-phonon processes, after a fit of force constants to given forces (24 atoms, 273 three-phonon q-points): 5.3 min on 16 vCPUs (AMD EPYC).", "Together these used 23 vCPU-hours."]}}